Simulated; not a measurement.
{"formula": "LaFeGe2O7", "space_group": "P2_1/c", "property": "refractive index and optical absorption", "method": {"name": "r²SCAN+U by independent particles, moved to HSE06's gap, without excitons, local fields, phonons or spin–orbit coupling", "program": "dft", "known_error": "We have no test on magnets, and in our tests on 54 other crystals with direct gaps over 1.2 eV, it missed the refractive index measured below the gap by 3% on average."}, "notes": ["In a magnet one shift for all transitions is crude, and those within an ion's own shell, which colour many such crystals, are missing. r²SCAN+U misplaces the f levels of La, so the transitions from or to them are unreliable.", "The onsets share the error of HSE06's gap. In our tests on 44 magnetic insulators of 3d metals, HSE06 missed the measured gap, mostly an edge of absorption, by 0.7 eV on average, and was usually too wide.", "The remaining notes are on the crystal's structure and ground state.", "In our tests on oxides, the gap in r²SCAN with a U missed measured ones by 0.5 eV on average, and was about as often too wide as too narrow.", "r²SCAN+U can choose the wrong magnetic order, or give one to a crystal that really has none."], "values": {"refractive_index_at_long_wavelengths": 1.9, "electronic_permittivity": 3.61, "refractive_index_at_589_nm": 1.94, "refractive_index_at_589_nm_by_polarisation": {"at 56° from a": 1.9, "at 28° from c": 1.93, "along b": 2.0}, "birefringence_at_long_wavelengths": 0.087, "birefringence_at_589_nm": 0.099, "abbe_number": 30, "onset_of_direct_absorption_at_1_per_μm_eV": 4.06, "onset_above_band_gap_eV": 0.01, "onset_of_direct_absorption_at_10_per_μm_eV": 4.53, "direct_absorption_at_589_nm_per_μm": 0, "efficiency_of_an_ideal_solar_cell_0.5_μm_thick_by_direct_absorption_percent": 0.0}, "structure": {"cell": {"a": 7.335, "b": 6.677, "c": 13.113, "beta": 117.28}, "sites": [["La", "4e", 0.239, 0.1467, 0.4764], ["Fe", "4e", 0.2135, 0.1041, 0.7325], ["Ge", "4e", 0.214, 0.6569, 0.4588], ["Ge", "4e", 0.2961, 0.5914, 0.7187], ["O", "4e", 0.0086, 0.6701, 0.9206], ["O", "4e", 0.1556, 0.6856, 0.1863], ["O", "4e", 0.2055, 0.0455, 0.873], ["O", "4e", 0.2195, 0.1048, 0.2786], ["O", "4e", 0.2504, 0.5061, 0.5784], ["O", "4e", 0.4094, 0.6788, 0.9837], ["O", "4e", 0.4385, 0.1275, 0.6985]], "relaxed_in": "r²SCAN+U (U = 2.5 eV on Fe)", "starting_structure": "a calculated one from the Materials Project"}, "ground_state": {"method": "r²SCAN+U", "program": "dft", "energy_above_hull_meV_per_atom": 3, "magnetic_order": "antiferromagnetic"}, "notes_on_the_results": {"notes": ["Every transition is moved up by 1.09 eV, which makes the least direct gap 4.06 eV, as in HSE06. That is also its band gap, to within 0.02 eV.", "The transition across r²SCAN+U's least direct gap is weak: its Kane energy 2|p|²/m is 0.03 eV, as a mean over polarisations. That is summed over the 2 transitions within about 0.03 eV of the lowest. The first transition at that point whose mean Kane energy is 1 eV or more lies 2.47 eV higher.", "Some polarisation reaches 1 per μm at 4.06 eV, and at 4.17 eV all of them do, a spread of 0.11 eV. The first polarisation lies at 3° from b and the last at 37° from a, 86° apart.", "Up to 11 eV, the mean ε₂, smoothed, has a peak of 1.6 at 5.0 eV."]}, "run_times": {"this_property": ["HSE06 single point with band energies (88 atoms, 4 k-points, bands at 3 k-points, spin-polarised): 2.9 min on 32 vCPUs (AMD EPYC).", "r²SCAN+U single point with independent-particle optics (88 atoms, 36 k-points, 385 empty bands, spin-polarised): 2.3 h on 32 vCPUs (Intel Xeon).", "r²SCAN+U single point with independent-particle optics (88 atoms, 36 k-points, 1 k-point for the optics, 269 empty bands, spin-polarised): 26 min on 16 vCPUs (AMD EPYC).", "Together these used 82 vCPU-hours."]}}